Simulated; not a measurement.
{"formula": "LaRhAu2", "space_group": "I4/mmm", "property": "band gap", "method": {"name": "HSE06, without phonons or spin–orbit coupling", "program": "dft", "known_error": "In our tests HSE06 closed several narrow gaps, of up to 0.3 eV, and an optical one of 0.75 eV. A zero can also be false where the real crystal has a lower symmetry."}, "values": {"band_gap_eV": 0.0, "band_gap_with_spin_orbit_eV": null}, "structure": {"cell": {"a": 4.035, "c": 9.734}, "sites": [["La", "2a", 0, 0, 0], ["Rh", "2b", 0, 0, 0.5], ["Au", "4d", 0, 0.5, 0.25]], "relaxed_in": "r²SCAN", "starting_structure": "a calculated one from the Alexandria database"}, "ground_state": {"method": "r²SCAN", "program": "dft", "energy_above_hull_meV_per_atom": 87, "band_gap_eV": 0.0, "band_gap_with_spin_orbit_eV": 0.0, "magnetic_order": "none"}, "notes_on_the_results": {"notes": ["HSE06 with spin–orbit coupling wasn't run, since so plain a metal would have no gap with it either."]}, "run_times": {"this_property": ["HSE06 single point with band energies (4 atoms, 243 k-points, bands at 3 k-points): 13 s on 16 vCPUs (Intel Xeon)."]}}